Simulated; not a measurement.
{"formula": "Cs3CrF6", "space_group": "C2/m", "property": "magnetic ground state among collinear orders", "method": {"name": "r²SCAN+U (U = 1 eV on Cr)", "program": "dft", "known_error": "On oxides and halides with a U in our tests, it told rightly whether a magnet has a net moment or is an antiferromagnet in 158 of 184, missed measured ordered moments by 0.3 μB on average, and gave an order to 10 of 11 that really have none. Its competing phases and elements may have used any of our builds. Put on one zero, their energies agreed within 0.13 meV per atom in nine of ten, but about one magnetic run in fifty ended in another state."}, "notes": ["The moments are spins alone, and a site's is that within a sphere whose radius is about 0.4 of its atom's shortest bond.", "In our tests on five chlorides and bromides, the gap in r²SCAN with a U was up to 1.5 eV too narrow. We have tested no fluoride, whose gap may be several eV too narrow."], "caution": "Some of these results are doubtful; see the notes after them.", "values": {"magnetic_order": "ferromagnetic", "kind_of_order_is_decided_in_this_method": false, "net_moment_μB_per_formula_unit": 3.0, "magnetisation_T": 0.17, "site_moments_μB": {"Cr": 2.42}, "list_of_orders": [{"order": "spins opposed in all of the Cr–Cr pairs at 6.53 Å, half at 6.56 Å, half at 6.74 Å and none at 6.79 Å", "energy_meV_per_magnetic_atom": -0.1}, {"order": "spins opposed in none of the Cr–Cr pairs at 6.53 Å, all at 6.56 Å, none at 6.74 Å and all at 6.79 Å", "energy_meV_per_magnetic_atom": -0.1}, {"order": "spins opposed in all of the Cr–Cr pairs at 6.53 Å, half at 6.56 Å, half at 6.74 Å and all at 6.79 Å", "energy_meV_per_magnetic_atom": -0.1}, {"order": "spins opposed in none of the Cr–Cr pairs at 6.53 Å, all at 6.56 Å, all at 6.74 Å and none at 6.79 Å", "energy_meV_per_magnetic_atom": -0.1}, {"order": "parallel spins", "energy_meV_per_magnetic_atom": 0}]}, "structure": {"cell": {"a": 11.384, "b": 6.527, "c": 6.792, "beta": 124.42}, "sites": [["Cs", "2a", 0, 0, 0], ["Cs", "4i", 0.2438, 0, 0.7393], ["Cr", "2d", 0, 0.5, 0.5], ["F", "4i", 0.302, 0, 0.2398], ["F", "8j", 0.0368, 0.2919, 0.3411]], "relaxed_in": "r²SCAN+U (U = 1 eV on Cr)", "starting_structure": "a calculated one from the Open Quantum Materials Database"}, "ground_state": {"method": "r²SCAN+U", "program": "dft", "energy_above_hull_meV_per_atom": 0}, "notes_on_the_results": {"notes": ["By their coarse meshes of k-points, the list's energies can be several meV off.", "The lowest orders that were compared lie within 1 meV per magnetic atom of each other, so in this method the crystal would order only below about 10 K, if at all, unless other pairs of spins couple more strongly.", "The crystal's relaxation began in space group P-1 with 10 atoms in the primitive cell, and ended within 0.03 Å of the higher symmetry of space group C2/m.", "The magnetic order is undecided, since the lowest states are too close to rank with confidence. One of them has opposed spins and no net moment, and the values are for another.", "No state is clearly lower than this one, of those found from seven collinear starts. The list's distances and energies, per Cr, are from rougher runs with fewer k-points, on the structure relaxed from parallel spins. With the two compared states relaxed and with the full k-points, the best other state lies 0.1 meV per Cr lower. That is so slight that parallel spins are shown by convention. The gap depends on the order: in r²SCAN+U and on the same k-points, another state, with opposed spins and no net moment, has a gap that is 0.10 eV wider. The list leaves out further states, from 0.0 up."]}}